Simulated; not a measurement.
{"title": "On bare α-Al₂O₃(0001), BCl₃ converts the oxide: one Al atom leaves with Cl ligands, and the rest of the reagent stays", "sort": "conversion", "process": "A model of a step in thermal atomic layer etching. Materials and reagents are varied systematically, so this pair needn't be a known or workable etch.", "surface": "bare α-Al₂O₃(0001). The reacting atom is one of the top Al atoms, chosen for its low coordination. It starts with 3 O as neighbours.", "notation": "Each energy is that of its equation's right side less the left, so it's negative where energy is released. What isn't in square brackets is a gas.", "series": [{"series": "On oxides, BCl₃ converts the oxide: a metal atom leaves with Cl ligands, and the rest of the reagent stays", "what_changes": "the surface", "here": "bare α-Al₂O₃(0001)"}, {"series": "On bare α-Al₂O₃(0001), a reagent converts the oxide: one Al atom leaves with Cl ligands, and the rest of the reagent stays", "what_changes": "the reagent", "here": "BCl₃"}], "method": {"slab": "The slab was cut from the bulk crystal, with 4 Al–O₃–Al layers, of which the lowest is held. Its back is bare and relaxed. For this record DFT relaxed all but the 35 held atoms of the slab's 140 (Al₅₆O₈₄), in a periodic cell of 12.58 by 12.58 Å at 120° (1.37 nm²) that is 27.5 Å high.", "dft": "Plane-wave PAW DFT in our DFT code, with a cutoff of 570 eV (around which the plane waves fade out), the Γ point alone, Gaussian smearing of 0.02 eV and a dipole correction. Each gas is one molecule in a box, at the same cutoff. Structures were converged on r²SCAN+rVV10's own forces, to 0.03 eV/Å unless a doubt says otherwise, by our optimiser, in which a learned potential only chooses the next point. Each energy is then a single point with a search for lower electronic states, magnetic ones included. The values in HSE06-D3(BJ), rev-vdW-DF2, RPBE and ωB97M-V are such single points on r²SCAN+rVV10's structures, and not those methods' own minima or saddles. RPBE has no dispersion term, so can put a state that dispersion binds, as it does a large adsorbed molecule, far too high.", "search": "Each changed surface was searched with the potential PET-MAD-S 1.6, learned from r²SCAN without spin, with D3(BJ) added, in 432 relaxations from random starts, short hot dynamics, ligands placed anew and hops of anions. Only forms in which every ligand is whole and bonded to some metal atom or the new centre, and no other metal atom has moved by over 1.6 Å, were counted. Those counts include a deeper search, from new starts and with more moves of anions, for the surface with 1 B in place of its Al atom. Molecules' shapes and spins were searched with the learned potential OrbMol-v2. DFT relaxed the lowest one or few of each, and its own lowest is given. A lower form may exist."}, "known_errors": ["This sort of step hasn't been checked against measurements on surfaces.", "A search with twice the effort and another seed led DFT to a form of one of the changed surfaces over 0.1 eV lower in 11 of 46 repeated cases (by up to 1.33 eV). Those repeats were made without any deeper search. On halides, slabs with 1.5 to 2.1 times the atoms changed 12 cases' energies by 0.076 eV on average (2.1% of their mean size), and by at most 0.22. VASP, on the same structures and where it found the same total moments, changed 26 cases' energies by 0.035 eV on average (1.3% of their mean size), and by at most 0.18. A finer k-mesh changed 24 cases' energies by 0.007 eV on average (0.2% of their mean size), and by at most 0.08.", "With two or more ligands on the atom, one search alone can miss a far lower form. ", "Molecules and crystals passed our check of the changes between like cases, against measured or tabulated enthalpies, which include the vibrations that these energies lack. r²SCAN+rVV10's mean errors, with their shares of the enthalpies' mean size, were 0.17 eV (5%) for 19 sublimations of halides, 0.10 eV (9%) for 13 gaseous dimers and adducts, 0.31 eV (33%) for 9 gas reactions that each exchange two to four F for Cl (half of it from InF₃ alone) and 0.33 eV (35%) for 4 reactions that form gaseous acetylacetonates. In the first two groups its values mostly lie above the enthalpies. On r²SCAN+rVV10's structures the four shares were 4, 8, 50 and 52% in HSE06-D3(BJ); 11, 10, 39 and 46% in rev-vdW-DF2; 43, 42, 41 and 53% in RPBE; 4, 5, 35 and 24% in ωB97M-V.", "Energies are electronic ones, extrapolated to no smearing, with no zero-point, thermal or entropy terms and no spin–orbit coupling. They hold for this slab and coverage, and the slab's size wasn't varied for this case.", "These are differences between minima. No barrier was calculated, nor any decomposition of the ligands, and each gas is the one written molecule, though some would condense or form larger ones.", "A conversion counts from the free reagent and the bare surface, so it includes the binding of all that stays. The merely adsorbed reagent may lie far lower, so a negative value doesn't show that the oxide is etched."], "values": [{"quantity": "energy of the conversion", "definition": "[the starting surface] + BCl₃ → [the surface with 1 B in place of its Al atom] + AlCl₃", "eV": {"r²SCAN+rVV10": -1.6, "HSE06-D3(BJ)": -1.45, "rev-vdW-DF2": -1.66, "RPBE": -1.92, "ωB97M-V": -1.69}, "agreement": "The 4 methods with dispersion agree on the sign, and span 0.24 eV, or 15% of r²SCAN+rVV10's value. RPBE, without dispersion, has the same sign as r²SCAN+rVV10."}], "states": {"about": "All of these are r²SCAN+rVV10's, unless a key names another method. An atom's number is its place in the cell, and a bonded neighbour is any atom within about 1.3 times the sum of the covalent radii. A slab's gap and edges are those of the whole thin slab at its k-points, surface states and underside included, so they aren't the material's own. Where a molecule has no bound empty level, its LUMO is a state of its box. The dipole is the whole cell's, and is positive where its positive end is on top. Numbers differ from state to state. Positions are those of the reacting atom, its ligands and their bonded neighbours, or of the atoms around a vacancy, with the vacuum along +z.", "each": [{"state": "the starting surface", "formula": "Al₅₆O₈₄", "bonded_neighbours_Å": {"Al139": "O130 1.69, O126 1.69, O118 1.69"}, "bonds_that_tie_it_to_the_surface_Å": {"Al139": [1.69, 1.69, 1.69]}, "bader_charges_e": {"Al139": 2.55}, "gap_eV": {"r²SCAN+rVV10": 5.37, "HSE06-D3(BJ)": 6.18}, "band_edges_from_the_vacuum_eV": {"r²SCAN+rVV10": {"highest_filled": -6.65, "lowest_empty": -1.28}, "HSE06-D3(BJ)": {"highest_filled": -7.37, "lowest_empty": -1.19}}, "dipole_e_Å": 0.01, "positions_Å": "O118 10.56 3.56 12.62; O126 8.71 5.81 12.62; O130 7.69 3.08 12.62; Al139 8.98 4.15 12.76"}, {"state": "BCl₃", "formula": "BCl₃", "bonded_neighbours_Å": {"B1": "Cl4 1.74, Cl3 1.74, Cl2 1.74"}, "bader_charges_e": {"B1": 2.12, "Cl4": -0.71}}, {"state": "the surface with 1 B in place of its Al atom", "formula": "Al₅₅BO₈₄", "bonded_neighbours_Å": {"B140": "O126 1.39, O118 1.39, O130 1.39"}, "bonds_that_tie_it_to_the_surface_Å": {"B140": [1.39, 1.39, 1.39]}, "bader_charges_e": {"B140": 2.43}, "gap_eV": {"r²SCAN+rVV10": 5.4, "HSE06-D3(BJ)": 6.23}, "band_edges_from_the_vacuum_eV": {"r²SCAN+rVV10": {"highest_filled": -6.85, "lowest_empty": -1.45}, "HSE06-D3(BJ)": {"highest_filled": -7.59, "lowest_empty": -1.37}}, "dipole_e_Å": -0.15, "positions_Å": "O118 10.28 3.66 12.52; O126 8.76 5.52 12.52; O130 7.91 3.27 12.52; B140 8.98 4.15 12.57"}, {"state": "AlCl₃", "formula": "AlCl₃", "bonded_neighbours_Å": {"Al1": "Cl3 2.07, Cl2 2.07, Cl4 2.07"}, "bader_charges_e": {"Al1": 2.44, "Cl2": -0.81, "Cl3": -0.81, "Cl4": -0.81}, "homo_lumo_gap_eV": {"r²SCAN+rVV10": 6.52, "HSE06-D3(BJ)": 7.15}, "positions_Å": "Al1 7.82 7.93 7.70; Cl2 9.74 7.46 7.12; Cl3 6.27 7.79 6.35; Cl4 7.44 8.53 9.64"}]}, "run_times": ["r²SCAN+rVV10 relaxation in our DFT code, with the learned potential PET-MAD choosing the steps, 2 runs (140 atoms): 36 to 46 s each on 16 vCPUs (AMD EPYC).", "r²SCAN+rVV10 single point in our DFT code, with a search for lower electronic states, 2 runs (140 atoms): 47 to 68 s each on 16 vCPUs (AMD EPYC).", "search for low forms with the learned potential PET-MAD and D3(BJ), 4 runs (140 to 142 atoms): 1,704 to 5,005 s each on 16 vCPUs (AMD EPYC, Intel Xeon).", "search for low forms with the learned potential PET-MAD and D3(BJ) (140 atoms): 2,277 s on 32 vCPUs (Intel Xeon).", "rev-vdW-DF2 single point in our DFT code, with a search for lower electronic states, 2 runs (140 atoms): 32 to 83 s each on 16 vCPUs (AMD EPYC, Intel Xeon).", "RPBE single point in our DFT code, with a search for lower electronic states, 2 runs (140 atoms): 20 to 43 s each on 16 vCPUs (AMD EPYC).", "HSE06-D3(BJ) single point in our DFT code, with a search for lower electronic states, 2 runs (140 atoms): 15 to 16 s each on one H200.", "ωB97M-V single point in our DFT code, with a search for lower electronic states, 2 runs (140 atoms): 20 to 22 s each on one H200.", "search for a molecule's low forms with the learned potential OrbMol-v2, 2 runs (4 atoms): 10 s each on 8 vCPUs (AMD EPYC).", "r²SCAN+rVV10 relaxation of a molecule in our DFT code, with the learned potential OrbMol-v2 choosing the steps, 2 runs (4 atoms): 14 to 15 s each on 16 vCPUs (AMD EPYC).", "r²SCAN+rVV10 single point of a molecule in our DFT code, with a search for lower electronic states, 2 runs (4 atoms): 30 to 34 s each on 8 vCPUs (AMD EPYC).", "rev-vdW-DF2 single point of a molecule in our DFT code, with a search for lower electronic states, 2 runs (4 atoms): 20 to 22 s each on 8 vCPUs (AMD EPYC).", "RPBE single point of a molecule in our DFT code, with a search for lower electronic states, 2 runs (4 atoms): 10 to 15 s each on 8 vCPUs (AMD EPYC).", "HSE06-D3(BJ) single point of a molecule in our DFT code, with a search for lower electronic states, 2 runs (4 atoms): 23 s each on 8 vCPUs (AMD EPYC).", "ωB97M-V single point of a molecule in our DFT code, with a search for lower electronic states, 2 runs (4 atoms): 54 to 93 s each on 8 vCPUs (AMD EPYC)."]}